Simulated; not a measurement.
{"formula": "TbNi4Cd", "space_group": "F-43m", "property": "magnetic ground state among collinear orders", "method": {"name": "r²SCAN", "program": "our DFT code", "known_error": "On metals of V to Ni other than oxides and halides in our tests, it told rightly whether a magnet has a net moment or is an antiferromagnet in 82 of 96, made strong magnets' net moments 14% too large on average, and gave moments to 13 of 22 that have no magnetic order. Its competing phases and elements may have used one too. Put on one zero, their energies agreed within 0.13 meV per atom in nine of ten, but about one magnetic run in fifty ended in another state."}, "notes": ["The moments are spins alone, and a site's is that within a sphere whose radius is about 0.4 of its atom's shortest bond.", "Moments that are too large can reverse the polarisation's sign, as they do in iron.", "Tb is calculated as trivalent, with its 4f electrons held in the core, so their moment and levels are left out. Its PAW file is pslibrary's, regenerated with an added f projector that was set by agreement with VASP.", "In our tests r²SCAN made most magnetic metals' net moments too large, a few by over half. A weak moment can be several times too large, and even a large one may not be real."], "caution": "Some of these results are doubtful; see the notes after them.", "structure": {"cell": {"a": 6.967}, "sites": [["Tb", "4a", 0, 0, 0], ["Ni", "16e", 0.6239, 0.6239, 0.6239], ["Cd", "4c", 0.25, 0.25, 0.25]], "relaxed_in": "r²SCAN", "starting_structure": "a calculated one from the Materials Project"}, "values": {"magnetic_order_without_4f_moments": "ferromagnetic", "kind_of_order_is_decided_in_this_method": false, "net_moment_without_4f_moments_μB_per_formula_unit": 0.64, "magnetisation_without_4f_moments_T": 0.088, "site_moments_without_4f_moments_μB": {"Tb": -0.04, "Ni": 0.21}, "spin_polarisation_at_fermi_level_percent_without_4f_moments": -32, "list_of_orders": [{"order": "parallel spins", "energy_meV_per_magnetic_atom": 0}, {"order": "no moments", "energy_meV_per_magnetic_atom": 9.3}]}, "ground_state": {"method": "r²SCAN", "program": "our DFT code", "energy_above_hull_meV_per_atom": 0}, "notes_on_the_results": {"notes": ["By their coarse meshes of k-points, the list's energies can be several meV off.", "The polarisation is averaged over about 0.1 eV, and is negative since it favours the minority spin.", "The magnetic order is undecided, since the lowest states are too close to rank with confidence. One of them has no moments, and the values are for another. DFT often gives a metal weak moments, outside its 4f shells, that the real one lacks, so this one's may not be real.", "This is the lowest state found from eight collinear starts. The list's distances and energies, per Ni, are from rougher runs with fewer k-points, on the structure relaxed from parallel spins. With the full k-points, and relaxed only where that promised a gain, the best other state lies 1.9 meV per Ni higher."]}}